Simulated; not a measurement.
{"formula": "C15H12ClN3O", "space_group": "P-1", "property": "orbital make-up of the electronic states", "method": {"name": "r²SCAN+rVV10, with Löwdin's projections of the states", "program": "our DFT code", "known_error": "In our tests on 61 crystals, our DFT code and VASP agreed within 0.05 eV on a centre and 1 point on a share nine times in ten, but another choice of orbitals often changes a share by 10 to 60% of itself, and typically moves a centre by 0.1 eV, or by 0.3 for an early metal's d and 0.7 for a metal's p."}, "notes": ["Our DFT code projects the states on free atoms' orbitals, made orthogonal by Löwdin's method, and our own script averages over energy, so counts and shares are approximate.", "A shell's centre is the mean energy of the middle 80% of its filled states, over all its element's atoms, and its marks are the means around their 10% and 90% points. Its count includes its share of the bonds, so a formally empty shell has one too.", "What a shell has below the lowest energy that is counted, as in the 2s bands of N, O and F, is left out, so its count can be short.", "Energies are from the valence-band top, and states are counted down to −12 eV. A shell may have gaps between its marks, so its centre is a mean and needn't be a level. Weight in a distant band can pull a mark far out, and the centre too.", "The shares of the highest filled and the lowest empty state are means over any states that are degenerate with them. Those within 0.3 eV can differ, since a flatter band nearby can outweigh that state.", "The rest of the states lies in shells that aren't named, such as most elements' outer s, or in no orbital, as between the atoms.", "The remaining notes are on the crystal's structure and ground state.", "In a crystal of molecules, the gap in r²SCAN+rVV10 was typically 35 to 45% narrower than by G₀W₀ in our tests."], "structure": {"cell": {"a": 7.097, "b": 7.893, "c": 11.275, "alpha": 93.77, "beta": 96.55, "gamma": 101.77}, "sites": [["C", "2i", 0.0268, 0.3182, 0.2258], ["C", "2i", 0.0541, 0.8119, 0.691], ["C", "2i", 0.1307, 0.4879, 0.2962], ["C", "2i", 0.1269, 0.9961, 0.7408], ["C", "2i", 0.1299, 0.051, 0.8614], ["C", "2i", 0.1929, 0.1166, 0.6616], ["C", "2i", 0.1971, 0.2253, 0.9021], ["C", "2i", 0.2625, 0.2887, 0.7046], ["C", "2i", 0.2652, 0.3459, 0.8243], ["C", "2i", 0.2786, 0.7905, 0.2502], ["C", "2i", 0.3041, 0.8937, 0.3587], ["C", "2i", 0.3298, 0.8568, 0.1429], ["C", "2i", 0.3845, 0.068, 0.3547], ["C", "2i", 0.4095, 0.0338, 0.1408], ["C", "2i", 0.4358, 0.1366, 0.2477], ["H", "2i", 0.0343, 0.5412, 0.3499], ["H", "2i", 0.091, 0.6649, 0.8414], ["H", "2i", 0.0828, 0.9577, 0.9239], ["H", "2i", 0.1265, 0.264, 0.1754], ["H", "2i", 0.1864, 0.0742, 0.5678], ["H", "2i", 0.1982, 0.2711, 0.9948], ["H", "2i", 0.2511, 0.4662, 0.3586], ["H", "2i", 0.2603, 0.8414, 0.4402], ["H", "2i", 0.3199, 0.4813, 0.8572], ["H", "2i", 0.4092, 0.1554, 0.436], ["H", "2i", 0.4512, 0.0892, 0.06], ["H", "2i", 0.4989, 0.274, 0.2501], ["O", "2i", 0.059, 0.7679, 0.5857], ["N", "2i", 0.2073, 0.6182, 0.2186], ["N", "2i", 0.2151, 0.5806, 0.101], ["N", "2i", 0.2873, 0.7219, 0.0542], ["Cl", "2i", 0.3481, 0.437, 0.6052]], "relaxed_in": "r²SCAN+rVV10", "starting_structure": "a measured one from the Crystallography Open Database"}, "values": {"filled_shells": {"C 2p": {"electrons_per_atom": 2.8, "centre_eV": -4.68, "lower_mark_eV": -9.1, "upper_mark_eV": -0.8}, "H 1s": {"electrons_per_atom": 0.7, "centre_eV": -5.4, "lower_mark_eV": -9.2, "upper_mark_eV": -2.9}, "O 2p": {"electrons_per_atom": 4.6, "centre_eV": -3.15, "lower_mark_eV": -6.6, "upper_mark_eV": -0.4}, "N 2p": {"electrons_per_atom": 3.1, "centre_eV": -4.07, "lower_mark_eV": -9.4, "upper_mark_eV": -0.6}, "Cl 3p": {"electrons_per_atom": 5.1, "centre_eV": -3.14, "lower_mark_eV": -6.4, "upper_mark_eV": -1.3}}, "shares_within_0.3_eV_of_the_valence_band_top_percent": {"C 2p": 68, "N 2p": 27, "H 1s": 2, "O 2p": 1, "Cl 3p": 1, "the rest": 1}, "shares_within_0.3_eV_of_the_conduction_band_bottom_percent": {"C 2p": 73, "O 2p": 18, "H 1s": 3, "N 2p": 2, "the rest": 4}, "shares_of_the_highest_filled_state_percent": {"C 2p": 67, "N 2p": 28, "H 1s": 3, "O 2p": 1, "the rest": 1}, "shares_of_the_lowest_empty_state_percent": {"C 2p": 75, "O 2p": 18, "H 1s": 3, "the rest": 4}}, "ground_state": {"method": "r²SCAN+rVV10", "program": "our DFT code", "energy_above_hull_meV_per_atom": 285, "magnetic_order": "none"}, "notes_on_the_results": {"notes": ["The remaining notes are on the crystal's structure and ground state.", "Its volume ends 7% smaller than in the measured structure from which it began. The calculation leaves out thermal and zero-point expansion."]}, "run_times": {"this_property": ["Our DFT code, r²SCAN+rVV10 single point with density of states (64 atoms, 48 k-points, 320-point k-mesh for the density of states): 2.8 min on 16 vCPUs (AMD EPYC)."]}}